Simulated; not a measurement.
{"formula": "Fe2OF3", "space_group": "Amm2", "property": "Bader charges", "method": {"name": "r²SCAN+U (U = 2.5 eV on Fe), with Bader's analysis of the density", "program": "our DFT code", "known_error": "In our tests on over 100 crystals, our DFT code's and VASP's mean charges of an element differed by 0.01 e in the median, and by about 0.3 e at most, in perchlorates, where our DFT code's match a calculation with all the electrons."}, "notes": ["Sites are numbered by element in the order of the structure's list, and are given only where an element's atoms differ by 0.05 e or more.", "A Bader charge is not an oxidation state: in a salt it's usually smaller, and in an alloy it also counts how the atoms share the space.", "Our own script averages the atoms' charges, and gives any maximum of the density on a bond between two like atoms of a non-metal or metalloid to those atoms.", "The remaining notes are on the crystal's structure and ground state.", "In our tests on five chlorides and bromides, the gap in r²SCAN with a U was up to 1.5 eV too narrow. We have tested no fluoride, whose gap may be several eV too narrow.", "r²SCAN+U can choose the wrong magnetic order, or give one to a crystal that really has none."], "caution": "The crystal's structure or ground state is in some doubt; see the notes after the results.", "values": {"mean_charges_e": {"Fe": 1.8, "O": -1.22, "F": -0.79}, "charges_of_unlike_sites_e": {"Fe1": 1.59, "Fe2": 2.01}, "mean_basin_volumes_Å3": {"Fe": 8.6, "O": 13.6, "F": 12.9}}, "structure": {"cell": {"a": 3.099, "b": 6.84, "c": 6.568}, "sites": [["Fe", "2a", 0, 0, 0], ["Fe", "2b", 0.5, 0, 0.4594], ["O", "2a", 0, 0, 0.2927], ["F", "2a", 0, 0, 0.6869], ["F", "4e", 0.5, 0.2115, 0.9887]], "relaxed_in": "r²SCAN+U (U = 2.5 eV on Fe)", "starting_structure": "a calculated one from the Alexandria database"}, "ground_state": {"method": "r²SCAN+U", "program": "our DFT code", "energy_above_hull_meV_per_atom": 29, "magnetic_order": "ferrimagnetic"}, "notes_on_the_results": {"notes": ["The remaining notes are on the crystal's structure and ground state.", "In rougher runs, whose k-points may differ, another magnetic order has nearly the lowest one's energy, and a gap in r²SCAN+U that is about 0.5 eV wider."]}, "run_times": {"this_property": ["Our DFT code, r²SCAN+U single point with Bader charges (6 atoms, 512 k-points, spin-polarised): 43 s on 4 vCPUs (AMD EPYC)."]}}